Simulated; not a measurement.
{"formula": "Ba2MgSi2O7", "space_group": "P-42_1m", "property": "point defect", "of": {"defect": "N on O's site", "site": ["O", "2c", 0, 0.5, 0.8616]}, "method": {"name": "r²SCAN supercell at one k-point, searched from several starting structures in PBEsol, relaxed in VASP, given its energies by single points in our DFT code, corrected for its size, and set against HSE06's band edges", "program": "VASP 6.6.1 for the supercells' structures, with our DFT code for their energies, our DFT code for the band edges and the permittivity, and pydefect 0.10.1 for the correction", "known_error": "Twenty-four acceptors' levels were 0.26 eV from measured ones on average, and mostly too deep; formation energies were 0.5 eV off for Schottky and Frenkel pairs, nearly all in halides, and a like calculation of neutral oxygen vacancies was 0.8 eV off. All those tests but the oxygen vacancies' had VASP's energies for the supercells, and not our DFT code's. The cells weren't relaxed again in our DFT code, which would usually change the energies only slightly. A capture's relaxation and emission peak are more sensitive to that."}, "notes": ["Charges from +1 to −1 were calculated, in a supercell of 48 atoms whose images lie 9.8 Å apart. There, at one mean-value k-point, away from Γ, VASP relaxed twelve defect structures with PBEsol, and then, with r²SCAN, the best at each charge that the defect held. A relaxation stops, often at its first step in the second functional, once it is predicted to gain under 4 meV more in the first or 8 meV in the second, and that gain is counted. One that runs out of steps may have up to 50 meV left. The size correction (after Kumagai and Oba) uses a static permittivity of 7.4 to 8.0 by axis. Of three sites it is on the one that is lowest at a charge of −1, by 0.77 and 0.85 eV in PBEsol. Its other charges were started only there, and on another site its levels may differ.", "Each charge's spin was chosen at a k-point that splits degenerate levels, and in PBEsol unless another came close there, so a higher one may be the true one. Only the nearest neighbours are listed, so longer bonds may be left out. HSE06 often makes so wide a gap too narrow, by a few tenths of an eV or, in the widest, by over 2 eV, so levels may lie further from one edge or both than is given, and one just inside the true gap may be missed. The edges' error also passes into the formation energies of charged states, and of those with a shallow or localised carrier.", "The remaining notes are on the crystal's structure and ground state.", "The gap in r²SCAN is typically 20 to 30% too narrow, by our tests."], "values": {"host_band_gap_eV": 6.27, "stable_charges": [1, 0, -1], "transition_levels": [{"charges": "+1/0", "above_valence_band_eV": null, "below_conduction_band_eV": null}, {"charges": "0/-1", "above_valence_band_eV": 2.61, "below_conduction_band_eV": 3.66}], "formation_energy_with_fermi_level_at_valence_band_top_eV": {"+1": null, "0": 2.21, "-1": 4.82}, "formation_energy_with_fermi_level_in_mid_gap_eV": 1.68, "growth_for_these_energies": {"favours_the_defect": "most", "chemical_potentials_from_elements_at_0_K_eV": {"N": -1.03, "O": -4.09}, "in_equilibrium_with": ["N₂ gas at 1000 K and 1 bar", "solid MgO from the Materials Project", "solid Ba₂SiO₄ from the Materials Project", "solid BaSi₂O₂N₂ from the Materials Project"]}, "unpaired_electrons": {"+1": null, "0": 1, "-1": 0}, "capture_of_a_carrier": {"charge_before": 0, "captures": "electron", "zero_phonon_line_eV": 3.66, "relaxation_energy_eV": 1.1, "mean_phonon_energy_meV": 81, "huang_rhys_factor": null, "classical_barrier_to_nonradiative_capture_eV": null, "emission_peak_if_radiative_eV": 2.56, "emission_width_at_300_K_eV": 0.74}}, "structure": {"cell": {"a": 8.214, "c": 5.424}, "sites": [["Ba", "4e", 0.1648, 0.6648, 0.4899], ["Mg", "2a", 0, 0, 0], ["Si", "4e", 0.3629, 0.8629, 0.0448], ["O", "2c", 0, 0.5, 0.8616], ["O", "4e", 0.3593, 0.8593, 0.7487], ["O", "8f", 0.0778, 0.1944, 0.8226]], "relaxed_in": "r²SCAN", "starting_structure": "a calculated one from the Materials Project"}, "ground_state": {"method": "r²SCAN", "program": "our DFT code", "energy_above_hull_meV_per_atom": 0, "magnetic_order": "none"}, "notes_on_the_results": {"notes": ["Aligned by the mean electrostatic potential, HSE06's valence-band top lies 0.81 eV below r²SCAN's, and its conduction-band bottom 0.29 eV above r²SCAN's, whose gap is 5.17 eV with the supercell's settings. Unless it is said below, a deep level stays put while those edges move, so its depth changes by that edge's shift.", "The formation energies and levels are from single points in our DFT code with r²SCAN, at the same k-point, on the structures that VASP relaxed: the perfect cell's and the defect's at charges of +1, 0 and −1. The elements' energies are our DFT code's too, as the chemical potentials are. The structures, the spins, the orbitals that decide which states count and the relaxation that follows a capture are VASP's. So are r²SCAN's own gap and band edges above.", "At a charge of −1, it has 2 Si at 1.66 Å, where O had 2 Si at 1.67 Å. At a charge of 0, with one unpaired electron and 67% of the atoms' spin on one N, it has 2 Si at 1.73 Å, where O had 2 Si at 1.67 Å. At a charge of +1, with two unpaired electrons and 58% of the atoms' spin on one N, it has 2 Si at 1.76 Å, where O had 2 Si at 1.67 Å.", "At a charge of 0 the defect can capture an electron from the conduction-band bottom, which frees 3.66 eV. The atoms then move, by 2.4 amu^½ Å in mass-weighted distance, and give 1.10 eV to phonons, so the emission peaks at 2.56 eV. Of that relaxation, 0.46 eV is the correction for the cell's size, mostly for the ions' polarisation beyond it. The motion and its forces are only those within the cell. By the forces that set off that motion, the phonons' mean energy is 81 meV. That makes the band 0.70 eV wide at half its height in the cold, and 0.74 eV at 300 K. The classical barrier to capture and the Huang–Rhys factor are too sensitive to the small forces that were left on the initial structure to be given. Any error in HSE06's gap passes into these energies. Stiff modes rule the phonons' mean energy, so a Huang–Rhys factor made from it would be a lower bound. In our tests in GaN, this method's emission peaks were 0.15 to 0.9 eV too low.", "N₂ and O₂ are taken as no richer than at 1000 K and 1 bar, and all else is at 0 K. With the Fermi level less than 1.45 eV below the conduction-band bottom its energy is below zero, so it would form until it had pushed the Fermi level back.", "With two or more holes, this defect may have a lower structure than the search found, since the atoms around it can then bond or move in more ways than were tried. So the values that this is likeliest to change aren't given, and the others are for the structures that were found."]}, "run_times": {"this_property": ["Our DFT code, r²SCAN single point, 5 runs: from 11 s (24 atoms, 24 k-points) to 46 s (48 atoms, 1 k-point, spin-polarised, charged cell) on 4 vCPUs, summing to 2.5 min.", "Our DFT code, HSE06 single point with band energies (24 atoms, 16 k-points, bands at 1 k-point): 58 s on 16 vCPUs (AMD EPYC).", "Our DFT code, r²SCAN single point with band energies (24 atoms, 54 k-points, bands at 4 k-points): 17 s on 4 vCPUs (AMD EPYC).", "Our DFT code, r²SCAN DFPT Γ-point phonons, permittivity and Born charges with their ground state (24 atoms, 24 k-points, further k-points of its own for the field's response): 50 s on 16 vCPUs (AMD EPYC).", "pydefect, finite-size charge corrections, 13 runs: 2 to 3 s each on 4 vCPUs (AMD EPYC), summing to 29 s.", "Its runs, timed or not, include those on the perfect crystal, and any on an element, but not those behind its hull of competing phases."]}}